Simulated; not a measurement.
{"formula": "Ba2YSbO6", "space_group": "Fm-3m", "property": "point defect", "of": {"defect": "N on O's site"}, "method": {"name": "HSE06 supercell at one k-point, with the atoms held where r²SCAN left them after a search in PBEsol, and corrected for its size", "program": "VASP 6.6.1, with our DFT code for the band gap and the permittivities, and pydefect 0.10.1 for the correction", "known_error": "Only two deep acceptors' levels were checked, which were 0.06 and 0.13 eV deeper than measured."}, "notes": ["Charges from +1 to −1 were calculated, in a supercell of 60 atoms whose images lie 10.3 Å apart. There, at one mean-value k-point, away from Γ, VASP relaxed seven defect structures with PBEsol, and then, with r²SCAN, the best at each charge that the defect held. A relaxation stops, often at its first step in the second functional, once it is predicted to gain under 4 meV more in the first or 8 meV in the second, and that gain is counted. One that runs out of steps may have up to 50 meV left. The size correction (after Kumagai and Oba) uses a static permittivity of 22.", "VASP then ran HSE06 on three of the defect's structures and on the perfect cell, with the atoms held. Those are the states that were stable in r²SCAN or might become so, and the hybrid hasn't tested any other charge. The valence-band top is the perfect cell's highest level, moved by r²SCAN's step from its k-point to the true top, and the gap of 5.7 eV is HSE06's by our DFT code. These values leave out spin–orbit coupling, which hardly changes the ground state's gap.", "Each charge's spin was chosen in PBEsol, at a k-point that splits degenerate levels, so a higher one may be the true one. Only the nearest neighbours are listed, so longer bonds may be left out.", "The remaining notes are on the crystal's structure and ground state.", "The gap in r²SCAN is typically 20 to 30% too narrow, by our tests."], "caution": "Some of these results are doubtful; see the notes after them.", "values": {"host_band_gap_eV": 5.72, "stable_charges": [1, 0, -1], "transition_levels": [{"charges": "+1/0", "above_valence_band_eV": 1.24, "below_conduction_band_eV": 4.48}, {"charges": "0/-1", "above_valence_band_eV": 2.17, "below_conduction_band_eV": 3.55}]}, "structure": {"cell": {"a": 8.434}, "sites": [["Ba", "8c", 0.25, 0.25, 0.25], ["Y", "4a", 0, 0, 0], ["Sb", "4b", 0.5, 0.5, 0.5], ["O", "24e", 0.2639, 0, 0]], "relaxed_in": "r²SCAN", "starting_structure": "a calculated one from the Materials Project"}, "ground_state": {"method": "r²SCAN", "program": "our DFT code", "energy_above_hull_meV_per_atom": 0, "magnetic_order": "none"}, "notes_on_the_results": {"notes": ["As the Fermi level rises through the gap, the defect's charge goes from +1 to 0, then −1. (+1/0) lies 1.24 eV above the valence-band top and 4.48 eV below the conduction-band bottom. (0/−1) lies 2.17 eV above the valence-band top and 3.55 eV below the conduction-band bottom.", "Counting from the valence-band top, the study from r²SCAN's energies, in the same gap, has (+1/0) at 1.32 eV; (0/−1) at 2.24 eV.", "At a charge of −1, it has 1 Sb at 1.98 Å and 1 Y at 2.19 Å, where O had 1 Sb at 1.99 Å and 1 Y at 2.23 Å. At a charge of 0, with one unpaired electron and 79% of the atoms' spin on one N, it has 1 Sb at 2.03 Å and 1 Y at 2.30 Å, where O had 1 Sb at 1.99 Å and 1 Y at 2.23 Å. At a charge of +1, with two unpaired electrons and 75% of the atoms' spin on one N, it has 1 Sb at 2.08 Å and 1 Y at 2.38 Å, where O had 1 Sb at 1.99 Å and 1 Y at 2.23 Å.", "HSE06 often makes so wide a gap too narrow, by a few tenths of an eV or, in the widest, by over 2 eV, so levels may lie further from one edge or both than is given, and one just inside the true gap may be missed."]}, "run_times": {"this_property": ["Our DFT code, HSE06 single point with band energies (10 atoms, 4×4×4 k-mesh, bands at 1 k-point): 16 s on 16 vCPUs (AMD EPYC).", "Our DFT code, r²SCAN single point with band energies (10 atoms, 5×5×5 k-mesh, bands at 4 k-points): 8 s on 4 vCPUs (Intel Xeon).", "Our DFT code, r²SCAN DFPT Γ-point phonons, permittivity and Born charges with their ground state (10 atoms, 4×4×4 k-mesh, further k-points of its own for the field's response): 40 s on 4 vCPUs (AMD EPYC).", "pydefect, finite-size charge corrections, 9 runs: 2 to 3 s each on 4 vCPUs, summing to 20 s.", "Its runs, timed or not, include those on the perfect crystal, and the semilocal search for the defect's structures."]}}